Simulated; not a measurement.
{"film": "amorphous GeSe₂", "guest": "Cd", "method": "Plane-wave PAW DFT in our DFT code, at Γ, in fixed periodic cells with one added atom of the guest. Many starts were proposed by a learned potential, and r²SCAN found every structure here, with a cutoff of 330 eV, coarse grids and a held total spin. Energies are single points at those structures, with a free spin and the program's search for lower electronic states, in r²SCAN, r²SCAN+rVV10 and PBEsol at 570 eV, and in HSE06 and DD-PBE0 at 510 eV. (The cutoffs are smooth, and the program's warnings quote their upper ends, 10% higher.) Another method may prefer another site, spin or path than r²SCAN's. DD-PBE0 is PBE0 with 1/ε∞ of exact exchange, here 0.18. A full shell with a wide gap was tested for a magnetic state only in r²SCAN. There is no spin–orbit coupling, and no thermal or zero-point term. A cell's highest filled and lowest empty Kohn–Sham levels are given where they lie at the guest, shifted for its images, which can put them outside the gap.", "cells": "The film is modelled by 6 periodic cells, with no surface, which were chosen from 10 for a low energy and a wide gap. First a learned NEP potential quenched them from the melt at a median rate of about 0.5 K/ps under 0.3 GPa, and the learned PET-MAD-S 1.6 annealed those. r²SCAN, in an earlier build of our DFT code, then aged each by keeping whichever of over 100 local disturbances lowered it, and r²SCAN+rVV10 relaxed it to zero stress. This record uses 3 of them. ", "check_against_measurements": "We found no measured energy of solution or charge level to check these against. In As₂Se₃, cells with Cu, Ag or Au are stablest at −1 at mid-gap, while tracers of all three drift as about +1 in the real glass. In HSE06, +1 lies under 0.1 eV higher (4% of the gap or less). The guest's Bader charge is nearly the same at both, so the glass holds the two further electrons. Ten ions' bonds in silica, two silicate glasses and As₂Se₃ were a mean of 3.7% from those in X-ray absorption, and mostly too long, which missed our mark of 3%. The measured ions have compensating charges nearby, which these lack, and six are in a glass of another composition.", "known_errors": "Cells scatter by a median 0.14 eV, and in 10 trials another seed's first search moved the stablest energy by a mean of 0.15 eV (each about 6% of a typical one), and at worst by 0.65 eV. In cells four times as large, 9 energies at charge +1 moved by a mean of 0.02 eV (about 1%), 16 at +2 by 0.10 eV (2%), and 10 at higher charges by 0.25 eV (5%), and at worst by 0.53 eV. About a tenth of charged sites have a potential that is centred away from the guest, and can be further off. VASP's r²SCAN, at the same structures, differed from 21 energies of solution by a mean of 0.04 eV (1.5%). A search twice as hard found a site over 0.1 eV lower for 16 of 81 charges, and ended that much higher for 3. Real films have rarer and deeper sites, and other defects, than a few small cells do, and their density may differ.", "film_alone": {"atoms_in_a_cell": {"Ge": 34, "Se": 68}, "density_g_per_cm3": 4.15, "r²SCAN_permittivity_at_Γ_as_a_median_of_three_cells": {"static": 7.86, "optical": 5.7}, "flaws_summed_over_these_cells": {"Ge with 2 bonds": 5, "Ge with 3 bonds": 3, "Se with 3 bonds": 4, "Se with 1 bonds": 1}}, "definitions": "An energy of solution is that of moving one atom from its own crystal (hcp Cd, relaxed in each semilocal method on a dense mesh), or from the vacuum, to the lowest site found in a cell. Any electrons go to or from the middle of that method's gap. A real contact sets another Fermi level, and each eV higher adds the charge × 1 eV, so a negative energy needn't mean that the metal dissolves. A charge is the whole cell's, and needn't be the guest's oxidation state. Its images are corrected by Kumagai and Oba's scheme. Charges from 0 to +2 were tried. A learned potential relaxed over 100 starts in a cell, in its voids and its bonds, and at each charge r²SCAN relaxed the lowest few and some others. The guest replaces no atom, so a slow reaction with the film could end lower. A charge has values only if r²SCAN leaves no loose electron, hole or spin in the film in at least half of the cells, though the film's own bonds may take up or give a pair of electrons. A level under 0 or over the gap lies in a band. Two of the film's atoms count as bonded up to 0.33 Å over their covalent radii's sum, unless both are Si, Ge, B or P and they share two or more N, O or C neighbours. A bond is listed as broken or made only if their distance also changes by over 0.5 Å, and a metal's contacts with metals, Si or Ge aren't listed.", "stablest_charge_at_mid-gap": {"r²SCAN": "0", "r²SCAN+rVV10": "0", "PBEsol": "0", "HSE06": "0", "DD-PBE0": "0"}, "its_mean_energy_of_solution_eV": {"from_its_crystal": {"r²SCAN": -1.15, "r²SCAN+rVV10": -1.23, "PBEsol": -1.1}, "from_the_free_atom": {"r²SCAN": -2.22, "r²SCAN+rVV10": -2.56, "PBEsol": -2.29, "HSE06": -1.94, "DD-PBE0": -1.88}}, "methods_agree_on": {"the_stablest_charge": true, "the_sign_from_its_crystal": true, "the_sign_from_the_free_atom": true}, "by_charge": {"0": {"mean_from_its_crystal_eV": {"r²SCAN": -1.15, "r²SCAN+rVV10": -1.23, "PBEsol": -1.1}, "mean_from_the_free_atom_eV": {"r²SCAN": -2.22, "r²SCAN+rVV10": -2.56, "PBEsol": -2.29, "HSE06": -1.94, "DD-PBE0": -1.88}, "r²SCAN_lowest_sites": {"cell 1": {"from_its_crystal_eV": -1.33, "film's_bonds_changed": {"broken": {"Ge–Se": 2, "Se–Se": 1}, "made": {"Ge–Se": 1, "Se–Se": 1}}, "neighbours_Å": "Se 2.69, Se 2.69, Se 2.84, Se 2.91, Se 3.18", "guest's_Bader_charge_e": 0.89, "cell's_moment_μB": 0, "atoms_within_3.6_Å_of_the_guest_xyz": "Se 1.21 1.96 1.38; Se 0.37 -2.66 0.11; Se 2.29 -0.03 -1.68; Se -2.41 0.10 1.62; Se -2.21 1.71 -1.53; Se -0.67 -1.55 -2.81"}, "cell 2": {"from_its_crystal_eV": -0.77, "film's_bonds_changed": {"broken": {"Ge–Se": 1}}, "neighbours_Å": "Se 2.55, Se 2.71, Se 2.72, Se 2.77", "guest's_Bader_charge_e": 0.81, "cell's_moment_μB": 0, "atoms_within_3.6_Å_of_the_guest_xyz": "Se -2.35 -0.92 -0.41; Se 0.71 1.59 -2.08; Se 2.46 -0.83 0.82; Se 0.50 2.03 1.82; Se -0.21 -1.46 3.08; Ge 1.73 0.10 3.12"}, "cell 3": {"from_its_crystal_eV": -1.34, "film's_bonds_changed": {"broken": {"Se–Se": 1}}, "neighbours_Å": "Se 2.60, Se 2.63, Se 2.64, Se 3.03, Se 3.22", "guest's_Bader_charge_e": 0.82, "cell's_moment_μB": 0, "highest_filled_level": {"share_on_the_guest": 0.02}, "atoms_within_3.6_Å_of_the_guest_xyz": "Se 2.14 1.34 -0.61; Se -2.03 -0.95 -1.38; Se -0.94 -0.13 2.46; Se 1.53 -2.50 -0.76; Se -1.46 2.87 -0.12; Ge -0.67 -2.76 -1.70; Ge -1.54 2.05 2.15; Ge 3.31 0.55 1.18"}}}, "+2": {"mean_from_its_crystal_eV": {"r²SCAN": 0.15, "r²SCAN+rVV10": 0.07, "PBEsol": 0.03}, "mean_from_the_free_atom_eV": {"r²SCAN": -0.92, "r²SCAN+rVV10": -1.26, "PBEsol": -1.17, "HSE06": -0.73, "DD-PBE0": -0.66}, "r²SCAN_lowest_sites": {"cell 1": {"from_its_crystal_eV": 0.09, "charge_correction_in_that_eV": 0.63, "film's_bonds_changed": "none", "neighbours_Å": "Se 2.58, Se 2.68, Se 2.71, Se 2.73", "guest's_Bader_charge_e": 0.82, "cell's_moment_μB": 0, "atoms_within_3.6_Å_of_the_guest_xyz": "Se -2.21 0.17 1.32; Se 0.42 -1.93 -1.81; Se 2.17 -0.80 1.41; Se 0.88 2.39 -0.97; Ge 2.07 -2.64 -0.23"}, "cell 2": {"from_its_crystal_eV": 0.34, "charge_correction_in_that_eV": 0.57, "film's_bonds_changed": {"broken": {"Se–Se": 1}, "made": {"Ge–Se": 1}}, "neighbours_Å": "Se 2.59, Se 2.79, Se 2.80, Se 2.89", "guest's_Bader_charge_e": 0.84, "cell's_moment_μB": 0, "atoms_within_3.6_Å_of_the_guest_xyz": "Se -2.43 -0.38 0.82; Se 0.96 -1.98 -1.72; Se 2.56 -0.10 1.12; Se -0.04 2.88 0.22; Ge 2.80 -2.05 -0.23"}, "cell 3": {"from_its_crystal_eV": 0.01, "charge_correction_in_that_eV": 0.66, "film's_bonds_changed": "none", "neighbours_Å": "Se 2.61, Se 2.65, Se 2.66, Se 2.72, Ge 3.05", "guest's_Bader_charge_e": 0.82, "cell's_moment_μB": 0, "atoms_within_3.6_Å_of_the_guest_xyz": "Se 1.23 1.91 -1.28; Se 0.58 -2.16 -1.42; Se -2.55 -0.12 0.75; Se 1.40 0.32 2.31; Ge 2.66 1.43 0.45; Se -3.18 -0.56 -1.50"}}}}, "charges_with_no_value": {"+1": "In r²SCAN a hole lies in the film, or in a new bond between its anions, in most or all of the cells."}, "doubts": ["Some of these results are doubtful; see the notes after them."], "notes_on_the_results": {"doubts": ["No lower charge than the stablest was tried.", "At charge 0 in cell 1, the guest binds to or undoes a flaw of the cell's own (Ge with 2 bonds, Se with 3 bonds), which may hold some of the charge, and may be rarer in a real film.", "At charge 0 in cell 3, the guest binds to or undoes a flaw of the cell's own (Se with 1 bonds), which may hold some of the charge, and may be rarer in a real film.", "At charge +2 in cell 1, the guest binds to or undoes a flaw of the cell's own (Ge with 2 bonds, Se with 3 bonds), which may hold some of the charge, and may be rarer in a real film.", "At charge +2 in cell 2, the guest binds to or undoes a flaw of the cell's own (Ge with 2 bonds), which may hold some of the charge, and may be rarer in a real film.", "At charge +2 in cell 3, the guest binds to or undoes a flaw of the cell's own (Se with 1 bonds), which may hold some of the charge, and may be rarer in a real film."]}, "run_times": ["the guest's starting places, by geometry alone, 3 runs: 9 to 17 s each on 4 vCPUs (AMD EPYC 9755).", "relaxations with a learned potential, and not DFT, 18 runs (103 atoms): 4 to 18 s each on one shared H100.", "relaxations at each charge, in r²SCAN at the searches' cutoff, in our DFT code, 3 runs (103 atoms): 64 to 100 s each on one H100.", "single points in r²SCAN, then r²SCAN+rVV10, then PBEsol, with the search for lower states, in our DFT code, 9 runs (102 to 103 atoms): 239 to 585 s each on 8 vCPUs (AMD EPYC, AMD EPYC 9755).", "single points in HSE06, then DD-PBE0, with the search for lower states, in our DFT code, 3 runs (102 atoms): 45 to 49 s each on one H200.", "relaxations at each charge, in r²SCAN at the searches' cutoff, in our DFT code (103 atoms): 150 s on 4 vCPUs (AMD EPYC 9755).", "relaxations of the film with the guest taken out, in r²SCAN at the searches' cutoff, in our DFT code, 3 runs (102 atoms): 444 to 605 s each on 4 vCPUs (AMD EPYC 9755).", "single points in r²SCAN, with the search for lower states, in our DFT code, 2 runs (102 atoms): 194 to 363 s each on 8 vCPUs (AMD EPYC 9755).", "single points in HSE06, then DD-PBE0, with the search for lower states, in our DFT code, 6 runs (103 atoms): 22 to 63 s each on one H100.", "the free atom in r²SCAN, in our DFT code (1 atoms): 21 s on 8 vCPUs (AMD EPYC).", "the free atom in r²SCAN+rVV10, in our DFT code (1 atoms): 33 s on 8 vCPUs (AMD EPYC).", "the free atom in PBEsol, in our DFT code (1 atoms): 8 s on 8 vCPUs (AMD EPYC).", "the free atom in HSE06, in our DFT code (1 atoms): 29 s on 8 vCPUs (AMD EPYC).", "the free atom in DD-PBE0, in our DFT code (1 atoms): 71 s on 8 vCPUs (AMD EPYC 9755).", "the guest's own crystal, relaxed in r²SCAN, in our DFT code (2 atoms): 21 s on 8 vCPUs (AMD EPYC).", "the guest's own crystal, relaxed in r²SCAN+rVV10, in our DFT code (2 atoms): 26 s on 8 vCPUs (AMD EPYC).", "the guest's own crystal, relaxed in PBEsol, in our DFT code (2 atoms): 16 s on 8 vCPUs (AMD EPYC)."]}